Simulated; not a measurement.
{"material": "amorphous SiO₂/largely crystalline HfO₂ with an oxide layer of 50% Ba and 50% Nd", "family": "dipole layers between amorphous silica and largely crystalline hafnia", "design": {"dopant": "Ba", "codopant": "Nd", "share": 50}, "added_cations_1e14_per_cm2": {"Ba": 3.63, "Nd": 3.63}, "method": "Learned potentials made this structure. NEP89 quenched the two films, and PET-MAD relaxed them, and then, with every mass set to 25 u, melted the middle of the stack at 5000 K, held it at 3200 K for 4.5 ps, cooled it to 1400 K in 9 ps and then to 100 K, and relaxed it. r²SCAN in our DFT code at 500 eV (PAW, Γ point, dipole correction) then relaxed it for up to 12 steps, towards 0.12 eV/Å. Atoms tagged 0 stayed where the potentials put them, and those tagged 2 moved as one body. The undoped stacks' and crystalline oxides' values were calculated beforehand in our DFT code, with the same PAW files. A threshold shift is the vacuum step of a blank, which is the same stack with a layer of HfO₂, less this stack's. The learned potential is poor for open 4f shells, so it melted La in place of Nd, and only the DFT relaxation tells the two apart. There Nd is trivalent, with its 4f electrons held in the core, so their levels are left out of the gap.", "check_against_measurements": "This method missed its check: for six elements, differences between mean shifts were 0.32 V off, where 0.25 was allowed and predicting no change gives 0.44. That supports a large change's direction, and not its size. The other quantities are unchecked. No measured shift was compared for Ba. No measured shift was compared for Nd.", "limits": "There is no silicon channel, gate metal or fixed charge, and the layer was put at the interface by hand. The potentials have no explicit long-range electrostatics. PET-MAD's energies favour large dipoles more than r²SCAN's do, so it probably exaggerates differences between layers. The slab's free faces can set its gap. The melt's height is fixed by an assumed volume for each oxide, which the added thickness mostly repeats.", "note": "This is one small glass. Its step scatters from glass to glass by 0.6 to 1.2 V, depending on the layer, so only the mean of many is a prediction. A state's shares are as our DFT code divides it among the atoms, and another division would give other shares.", "caution": "Some of these results are doubtful; see the notes after them.", "zero_of_the_shifts": "The blank only adds HfO₂ to HfO₂, which should shift nothing, yet its vacuum step lies 0.26 ± 0.05 V from that of the stack with no layer, for an unknown cause. So the zero of these shifts is unsure by about that much, and those from the blank were mostly more negative than the measured ones.", "threshold_shift_of_all_cells_V": {"mean": -1.04, "standard_error": 0.076, "cells": 128, "mean_from_the_stack_with_no_layer": -0.775}, "r2SCAN": {"vacuum_step_hafnia_less_silica_eV": -0.138, "slab_gap_eV": 3.327, "highest_filled_state_shares": {"O": 0.95, "Si": 0.0, "Hf": 0.05, "Nd": 0.0, "Ba": 0.0}, "lowest_empty_state_shares": {"O": 0.38, "Si": 0.01, "Hf": 0.02, "Nd": 0.01, "Ba": 0.58}, "threshold_shift_V": -1.653, "largest_force_left_eV_per_angstrom": 0.111, "dopants": {"Ba": {"effective_coordination_number": 4.34, "oxygen_bond_angstrom": 2.644, "share_of_its_oxygens_on_Si": 0.33, "share_of_its_oxygens_on_Hf": 0.72}, "Nd": {"effective_coordination_number": 6.61, "oxygen_bond_angstrom": 2.455, "share_of_its_oxygens_on_Si": 0.37, "share_of_its_oxygens_on_Hf": 0.7}}, "Si_O_Si_bridges": 45, "oxygens_on_one_Si": 7, "O_O_bonds": 0}, "structure_from_the_learned_potentials": {"cell_angstrom": [10.5, 10.5, 30.0], "elements": "O O Si O Si O Si O O O O Si O Si O O Si O O O O O O Si O O O O Si O O O Si Si Si O O Si O O Si O Si O O Si Si O O Si O Si Si O Si Si O O O O O O O O O O O Si O O Si Si Hf O O Hf O Hf Hf O O O O O O Hf O Hf O O O O O Hf Hf O Hf Hf O O Hf Hf O O Hf Hf Hf O O Hf O Hf O O O O O O Hf Hf O O O Hf O Hf O O O O O O O O O O O O Hf O O O Hf Hf O O O O Nd Nd O O O Nd Nd Ba O Ba Ba O Ba O", "tags": "111000110001001010101111110011110111101001001100010100001011100110110101222222112212222211212222122111211211212111222212121211211121111121121121111111111111111111", "positions_angstrom": [[7.399, 2.742, 10.517], [3.448, 5.38, 10.158], [0.678, 6.168, 11.036], [10.055, 2.446, 9.189], [4.059, 4.326, 6.239], [10.076, 6.903, 8.031], [3.458, 6.102, 11.585], [8.739, 2.613, 13.055], [9.13, 8.247, 6.152], [6.52, 6.773, 7.994], [8.006, 0.011, 6.084], [4.412, 8.851, 10.77], [5.602, 4.932, 6.173], [1.937, 6.441, 5.931], [1.262, 7.24, 9.96], [5.473, 0.71, 6.821], [6.275, 5.157, 12.437], [7.048, 4.171, 8.226], [8.89, 5.609, 17.97], [9.766, 10.467, 7.937], [9.174, 0.45, 10.431], [5.535, 8.0, 10.043], [3.642, 9.723, 9.659], [2.855, 0.65, 9.687], [4.894, 3.217, 9.498], [10.015, 7.042, 11.733], [3.003, 5.303, 5.393], [2.064, 6.485, 7.556], [0.09, 0.624, 11.228], [6.339, 3.49, 12.706], [2.101, 3.258, 9.545], [7.881, 8.167, 12.811], [3.913, 1.186, 6.665], [8.373, 7.241, 11.601], [6.42, 3.813, 9.721], [4.619, 1.414, 13.422], [1.881, 5.962, 12.138], [9.46, 9.825, 6.447], [6.204, 5.074, 10.697], [7.665, 1.368, 8.279], [1.809, 9.397, 6.188], [8.044, 7.69, 10.071], [6.841, 5.403, 7.17], [6.835, 9.361, 8.197], [10.292, 10.378, 12.603], [0.596, 3.213, 10.133], [6.793, 7.977, 9.053], [0.389, 10.054, 5.663], [3.007, 0.001, 5.956], [5.594, 0.16, 13.125], [3.948, 2.685, 5.947], [3.514, 4.046, 9.247], [1.074, 7.456, 8.392], [0.328, 6.162, 5.626], [9.141, 1.09, 8.953], [9.542, 6.713, 6.504], [3.369, 1.414, 11.046], [3.537, 4.511, 7.72], [5.984, 9.787, 14.389], [6.953, 0.873, 12.494], [0.163, 4.736, 10.502], [3.166, 1.264, 8.111], [1.465, 8.93, 7.751], [0.477, 2.245, 11.457], [3.46, 7.746, 11.492], [2.218, 7.992, 5.426], [1.297, 0.232, 10.144], [7.45, 2.409, 12.123], [8.254, 5.712, 6.391], [4.939, 9.758, 11.96], [6.946, 0.243, 7.327], [3.175, 1.717, 12.691], [9.872, 8.814, 24.17], [2.869, 2.317, 22.601], [8.118, 4.721, 24.596], [8.121, 0.907, 23.081], [9.867, 2.319, 22.598], [4.62, 0.907, 23.084], [7.01, 4.539, 18.401], [8.212, 1.11, 20.998], [2.869, 7.565, 22.584], [1.12, 9.959, 24.602], [0.77, 4.596, 18.418], [8.124, 9.963, 24.602], [9.871, 5.037, 22.782], [6.371, 8.816, 24.174], [6.369, 10.292, 22.792], [1.122, 6.152, 23.064], [9.877, 7.963, 14.632], [10.011, 1.071, 18.844], [4.617, 9.962, 24.607], [6.527, 5.55, 14.092], [9.876, 7.565, 22.582], [2.871, 3.57, 24.182], [6.37, 3.573, 24.178], [8.118, 2.277, 24.554], [2.859, 0.661, 19.997], [9.869, 3.571, 24.18], [9.872, 10.291, 22.786], [2.682, 3.211, 12.978], [8.313, 6.631, 14.501], [8.438, 1.156, 17.458], [4.622, 2.275, 24.558], [8.208, 3.224, 17.278], [6.3, 7.443, 20.385], [1.12, 0.906, 23.08], [9.896, 2.283, 20.483], [1.246, 6.269, 20.856], [1.12, 7.516, 24.54], [9.831, 5.544, 19.935], [1.121, 4.715, 24.598], [2.199, 4.419, 19.835], [5.907, 3.621, 19.769], [7.643, 8.751, 19.501], [6.37, 5.038, 22.776], [8.123, 7.523, 24.535], [6.366, 2.318, 22.597], [2.872, 5.035, 22.784], [3.042, 7.481, 20.312], [8.121, 6.156, 23.062], [6.574, 6.552, 18.584], [4.622, 4.719, 24.598], [8.16, 6.296, 20.896], [2.87, 8.814, 24.172], [0.991, 0.926, 20.982], [8.358, 7.712, 17.899], [1.116, 2.272, 24.555], [7.473, 1.101, 15.717], [7.512, 7.54, 16.031], [4.674, 0.896, 20.891], [6.372, 7.568, 22.584], [8.929, 9.636, 17.131], [0.552, 3.888, 20.806], [10.056, 7.509, 19.039], [3.204, 0.204, 18.128], [2.771, 2.611, 19.445], [4.624, 7.522, 24.535], [1.917, 9.166, 20.037], [6.361, 1.868, 20.398], [2.87, 10.29, 22.788], [8.661, 3.755, 19.83], [4.709, 8.54, 19.733], [4.621, 6.154, 23.063], [10.122, 4.099, 16.797], [5.777, 4.274, 16.864], [2.117, 0.733, 13.459], [9.05, 4.887, 15.207], [10.213, 2.056, 16.195], [7.03, 3.369, 15.132], [8.386, 9.918, 14.349], [1.225, 4.267, 15.616], [7.896, 5.791, 12.178], [3.045, 6.048, 18.87], [0.594, 2.811, 13.909], [10.047, 9.269, 20.468], [5.419, 9.715, 17.37], [4.644, 5.67, 12.556], [3.482, 5.213, 16.418], [1.059, 10.48, 16.953], [4.644, 6.308, 21.015], [1.422, 8.641, 13.24], [6.787, 1.067, 18.6]]}, "structure_after_r2SCAN": {"cell_angstrom": [10.5, 10.5, 30.0], "elements": "O O Si O Si O Si O O O O Si O Si O O Si O O O O O O Si O O O O Si O O O Si Si Si O O Si O O Si O Si O O Si Si O O Si O Si Si O Si Si O O O O O O O O O O O Si O O Si Si Hf O O Hf O Hf Hf O O O O O O Hf O Hf O O O O O Hf Hf O Hf Hf O O Hf Hf O O Hf Hf Hf O O Hf O Hf O O O O O O Hf Hf O O O Hf O Hf O O O O O O O O O O O O Hf O O O Hf Hf O O O O Nd Nd O O O Nd Nd Ba O Ba Ba O Ba O", "tags": "111000110001001010101111110011110111101001001100010100001011100110110101222222112212222211212222122111211211212111222212121211211121111121121121111111111111111111", "positions_angstrom": [[7.432, 2.86, 10.497], [3.456, 5.429, 10.158], [0.714, 6.209, 11.033], [10.055, 2.446, 9.189], [4.059, 4.326, 6.239], [10.076, 6.903, 8.031], [3.484, 6.133, 11.598], [8.948, 2.878, 12.893], [9.13, 8.247, 6.152], [6.52, 6.773, 7.994], [8.006, 0.011, 6.084], [4.499, 8.887, 10.812], [5.602, 4.932, 6.173], [1.937, 6.441, 5.931], [1.307, 7.251, 9.946], [5.473, 0.71, 6.821], [6.332, 5.324, 12.422], [7.048, 4.171, 8.226], [9.688, 6.332, 17.474], [9.766, 10.467, 7.937], [9.229, 0.462, 10.434], [5.596, 7.981, 10.103], [3.734, 9.722, 9.665], [2.894, 0.619, 9.662], [4.894, 3.251, 9.511], [10.062, 7.1, 11.7], [3.003, 5.303, 5.393], [2.064, 6.485, 7.556], [0.176, 0.641, 11.189], [6.508, 3.678, 12.772], [2.097, 3.304, 9.482], [8.046, 8.372, 12.712], [3.913, 1.186, 6.665], [8.446, 7.382, 11.51], [6.408, 3.879, 9.726], [4.713, 1.543, 13.267], [1.901, 6.015, 12.149], [9.46, 9.825, 6.447], [6.161, 5.142, 10.688], [7.665, 1.368, 8.279], [1.809, 9.397, 6.188], [8.123, 7.791, 9.978], [6.841, 5.403, 7.17], [6.835, 9.361, 8.197], [10.468, 10.376, 12.558], [0.618, 3.225, 10.104], [6.793, 7.977, 9.053], [0.389, 10.054, 5.663], [3.007, 0.001, 5.956], [5.765, 0.341, 13.047], [3.948, 2.685, 5.947], [3.518, 4.083, 9.26], [1.074, 7.456, 8.392], [0.328, 6.162, 5.626], [9.141, 1.09, 8.953], [9.542, 6.713, 6.504], [3.389, 1.391, 11.003], [3.537, 4.511, 7.72], [6.213, 10.1, 14.372], [7.124, 1.059, 12.431], [0.204, 4.746, 10.554], [3.166, 1.264, 8.111], [1.465, 8.93, 7.751], [0.584, 2.248, 11.414], [3.51, 7.792, 11.509], [2.218, 7.992, 5.426], [1.34, 0.209, 10.084], [7.587, 2.605, 12.102], [8.254, 5.712, 6.391], [5.106, 9.805, 11.968], [6.946, 0.243, 7.327], [3.262, 1.901, 12.593], [10.775, 9.549, 23.743], [3.772, 3.051, 22.174], [9.02, 5.455, 24.17], [9.024, 1.641, 22.654], [10.77, 3.054, 22.171], [5.522, 1.641, 22.658], [7.832, 5.22, 18.104], [9.128, 1.831, 20.584], [3.772, 8.299, 22.158], [2.023, 10.693, 24.175], [1.6, 5.295, 17.948], [9.026, 10.698, 24.176], [10.774, 5.772, 22.355], [7.274, 9.55, 23.747], [7.272, 11.026, 22.365], [2.025, 6.887, 22.638], [10.13, 8.159, 14.508], [10.823, 1.666, 18.45], [5.52, 10.697, 24.18], [6.627, 5.855, 14.044], [10.778, 8.3, 22.155], [3.774, 4.305, 23.756], [7.273, 4.308, 23.751], [9.021, 3.012, 24.127], [3.709, 1.401, 19.573], [10.772, 4.306, 23.753], [10.775, 11.026, 22.359], [2.902, 3.457, 12.598], [8.479, 7.042, 14.361], [9.256, 1.762, 17.088], [5.525, 3.01, 24.131], [8.964, 3.824, 16.972], [7.161, 8.189, 19.997], [2.023, 1.64, 22.653], [10.793, 3.014, 20.058], [2.141, 6.987, 20.418], [2.023, 8.251, 24.113], [10.714, 6.308, 19.542], [2.024, 5.449, 24.171], [3.059, 5.163, 19.348], [6.805, 4.311, 19.495], [8.528, 9.482, 19.061], [7.273, 5.773, 22.35], [9.026, 8.257, 24.109], [7.269, 3.052, 22.171], [3.775, 5.77, 22.357], [3.906, 8.205, 19.89], [9.024, 6.89, 22.636], [7.431, 7.231, 18.262], [5.525, 5.454, 24.172], [9.047, 7.023, 20.486], [3.773, 9.548, 23.746], [1.861, 1.662, 20.546], [9.178, 8.419, 17.49], [2.019, 3.006, 24.128], [8.045, 1.572, 15.477], [7.873, 8.259, 15.785], [5.529, 1.612, 20.466], [7.275, 8.303, 22.157], [9.757, 10.255, 16.56], [1.453, 4.618, 20.368], [10.886, 8.219, 18.626], [3.976, 0.967, 17.697], [3.635, 3.348, 19.003], [5.527, 8.256, 24.109], [2.764, 9.886, 19.628], [7.24, 2.533, 20.03], [3.773, 11.024, 22.362], [9.589, 4.51, 19.386], [5.57, 9.306, 19.39], [5.524, 6.889, 22.636], [10.817, 4.847, 16.428], [6.522, 4.861, 16.665], [2.182, 1.153, 13.572], [9.467, 5.308, 14.771], [10.899, 2.783, 15.783], [7.663, 3.804, 14.981], [8.676, 10.208, 14.252], [1.74, 5.088, 15.094], [7.89, 5.967, 12.045], [3.9, 6.808, 18.394], [0.831, 3.504, 13.59], [10.944, 10.066, 20.011], [6.164, 10.407, 17.062], [4.68, 5.767, 12.593], [4.342, 5.796, 15.88], [1.975, 11.34, 16.294], [5.524, 7.039, 20.582], [1.614, 8.722, 13.311], [7.651, 1.712, 18.258]]}, "notes_on_the_results": {"known_limit": "Where our DFT code holds a lanthanide's 4f shell in the core, it uses pslibrary's PAW files with an added f projector. That projector was set by agreement with VASP, so a repeat in VASP isn't wholly independent. "}, "run_times": ["melt and quench of 2 cells with the learned potential PET-MAD, 64 runs (162 atoms): 2,136 to 4,537 s each on 4 vCPUs (AMD EPYC, Intel Xeon).", "r²SCAN relaxation in our DFT code, 128 runs (162 atoms): 134 to 1,223 s each on 16 vCPUs (AMD EPYC, Intel Xeon).", "HSE06 single point in our DFT code, 4 runs (162 atoms): 414 to 756 s each on 16 vCPUs (AMD EPYC, Intel Xeon)."]}